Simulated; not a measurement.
{"formula": "Cr3GaC", "space_group": "Cmcm", "property": "magnetic ground state among collinear orders", "method": {"name": "r²SCAN", "program": "dft", "known_error": "On metals of V to Ni other than oxides and halides in our tests, it told rightly whether a magnet has a net moment or is an antiferromagnet in 82 of 96, made strong magnets' net moments 14% too large on average, and gave moments to 13 of 22 that have no magnetic order. Its competing phases and elements may have used any of our builds. Put on one zero, their energies agreed within 0.13 meV per atom in nine of ten, but about one magnetic run in fifty ended in another state."}, "notes": ["The moments are spins alone, and a site's is that within a sphere whose radius is about 0.4 of its atom's shortest bond.", "A label such as Cr1 counts that element's sites, in the structure's order.", "r²SCAN puts the magnetic metals Cr, Fe and Co too low in energy beside many of their compounds, so one that has been made can seem unstable, most of all where that element is among its competing phases.", "Plain r²SCAN's moments in the antiferromagnetic metals that we tested were about right where the measured ones are large, but 1 to 2 μB too high where those are about 2 μB or less. Plain r²SCAN also gives moments, small or large, to many metals that have no magnetic order."], "caution": "Some of these results are doubtful; see the notes after them.", "structure": {"cell": {"a": 2.848, "b": 10.175, "c": 8.175}, "sites": [["Cr", "4c", 0, 0.0213, 0.25], ["Cr", "8f", 0, 0.3698, 0.0305], ["Ga", "4c", 0, 0.7448, 0.25], ["C", "4a", 0, 0, 0]], "relaxed_in": "r²SCAN", "starting_structure": "a calculated one from the Alexandria database"}, "values": {"magnetic_order": "antiferromagnetic", "kind_of_order_is_decided_in_this_method": true, "net_moment_μB_per_formula_unit": 0.0, "site_moments_μB": {"Cr1": [2.16, -2.16], "Cr2": [1.72, -1.72], "Ga": [0.04, -0.04], "C": [0.15, -0.15]}, "list_of_orders": [{"order": "the ground state's order (spins opposed in none of the Cr2–Cr2 pairs at 2.67 Å, all of the Cr1–Cr2 pairs at 2.75 Å, all of the Cr2–Cr2 pairs at 2.94 Å and none of the Cr1–Cr2 pairs at 3.96 Å)", "energy_meV_per_magnetic_atom": -46}, {"order": "spins opposed in none of the Cr2–Cr2 pairs at 2.67 Å, all of the Cr1–Cr2 pairs at 2.75 Å, none of the Cr2–Cr2 pairs at 2.94 Å and all of the Cr1–Cr2 pairs at 3.96 Å", "energy_meV_per_magnetic_atom": 0}, {"order": "spins opposed in none of the Cr2–Cr2 pairs at 2.67 Å, half of the Cr1–Cr2 pairs at 2.75 Å, half of the Cr2–Cr2 pairs at 2.94 Å and none of the Cr1–Cr2 pairs at 3.96 Å", "energy_meV_per_magnetic_atom": 1.7}, {"order": "spins opposed in all of the Cr2–Cr2 pairs at 2.67 Å, all of the Cr1–Cr2 pairs at 2.75 Å, all of the Cr2–Cr2 pairs at 2.94 Å and all of the Cr1–Cr2 pairs at 3.96 Å", "energy_meV_per_magnetic_atom": 29}]}, "ground_state": {"method": "r²SCAN", "program": "dft", "energy_above_hull_meV_per_atom": 50}, "notes_on_the_results": {"notes": ["By their coarse meshes of k-points, the list's energies can be several meV off.", "Spins are parallel out to 2.70 Å, and opposed in all of the Cr1–Cr2 pairs at 2.76 Å and in none of the Cr1–Cr1 pairs at 2.85 Å. The spins form alternating (100) layers, 1.4 Å apart.", "This is the lowest state found from 28 collinear starts. The list's distances and energies, per Cr, are from rougher runs with fewer k-points, on the structure relaxed from parallel spins. With the two compared states relaxed and with the full k-points, this state lies 50 meV per Cr below the state that parallel spins led to. Some spins of a parallel start turned over by themselves, so there is no relaxed parallel state to compare with. The list leaves out further states, from +51 up."]}}